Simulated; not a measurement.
{"formula": "GeVO2", "space_group": "R-3m", "property": "relaxed structure and formation energy", "method": {"name": "r²SCAN", "program": "dft", "known_error": "On oxides and halides in our tests, it missed measured formation enthalpies by 0.07 eV per atom and volumes by 1% on average. Its competing phases and elements may have used any of our builds. Put on one zero, their energies agreed within 0.13 meV per atom in nine of ten, but about one magnetic run in fifty ended in another state."}, "notes": ["A learned potential took the relaxation's first steps, and DFT finished it. No distortion of lower symmetry was looked for, except any that an order of spins or orbitals brings, so the crystal may be unstable against one.", "The hull is built from a list of measured and predicted phases of these elements, in the same method. Most of those were relaxed by a learned potential and then loosely by DFT, which in a few left the potential's cell as it was.", "In our tests the cohesive energies of 22 transition metals missed by 0.4 eV per atom on average, and a compound carries its elements' errors in proportion.", "The states at the Fermi level are averaged over about 0.1 eV.", "Our list of phases has no other structure of this formula, so none was compared.", "Without a U, r²SCAN can turn an insulating oxide or halide with moments into a metal.", "r²SCAN can give a metal moments that are too large, or that the real one lacks, and can choose the wrong order."], "caution": "Some of these results are doubtful; see the notes after them.", "structure": {"cell": {"a": 2.924, "c": 19.268}, "sites": [["Ge", "3a", 0, 0, 0], ["V", "3b", 0, 0, 0.5], ["O", "6c", 0, 0, 0.1108]], "relaxed_in": "r²SCAN", "before_relaxation": {"source": "a calculated one from the Alexandria database", "space_group": "R-3m", "cell": {"a": 3.025, "c": 19.37}, "sites": [["Ge", "3a", 0, 0, 0], ["V", "3b", 0, 0, 0.5], ["O", "6c", 0, 0, 0.1115]]}}, "values": {"formation_energy_eV_per_atom": -1.825, "energy_above_hull_meV_per_atom": 184, "cohesive_energy_eV_per_atom": 5.38, "band_gap_eV": 0.0, "states_at_fermi_level_per_eV_per_atom": 0.18, "unenhanced_sommerfeld_coefficient_mJ_per_K2_per_mol_of_atoms": 0.42, "density_g_per_cm3": 5.43, "volume_Å3_per_atom": 11.89, "magnetic_order": "antiferromagnetic", "kind_of_order_is_decided_in_this_method": true, "net_moment_μB_per_formula_unit": 0.0, "dimensions_of_bonding": 3, "is_polar": false, "nearest_neighbours_Å": {"V–O": 2.0, "Ge–O": 2.13}, "neighbours": {"Ge": "2 O at 2.13 Å (180° apart)", "V": "6 O at 2.00 Å [VO₆ octahedron, angles 86 to 94°]", "O": "3 V at 2.00 Å and 1 Ge at 2.13 Å"}, "shortest_distances_of_other_pairs_Å": {"Ge–Ge": 2.92, "V–V": 2.92, "Ge–V": 3.63}, "lowest_mixture_of_other_formulas": [{"formula": "V4O7", "space_group": "P-1", "share_of_atoms": 0.688, "formation_energy_eV_per_atom": -2.674, "structure_is_from": "the Materials Project"}, {"formula": "Ge", "share_of_atoms": 0.219}, {"formula": "GeO2", "space_group": "P4_2/mnm", "share_of_atoms": 0.094, "formation_energy_eV_per_atom": -1.818, "structure_is_from": "the Materials Project"}], "energy_above_that_mixture_meV_per_atom": 184}, "notes_on_the_results": {"notes": ["Through its 6 O, V shares edges with 6 V. That count leaves out Ge.", "The formation energy is relative to diamond Ge, bcc V and O₂ molecules.", "The relaxed crystal is itself among the listed phases, one from Alexandria.", "The starting structure's symmetry leaves electrons in a partly filled degenerate level, so strains that split it were tried too, and led to this state.", "A distortion to a lower symmetry strains the crystal by up to 1.2%, which is averaged out in the structure that is given. Before that averaging, V has 6 O (4 at 1.99 and 2 at 2.03 Å).", "Its electrons could fill whole bands, but these overlap the next by at least 1.12 eV."]}, "run_times": {"relaxation_and_ground_state": ["The learned potential PET-OMat, first guess at the structure, which DFT may not use (4 atoms): 8 s on 4 vCPUs (AMD EPYC).", "r²SCAN single point, 28 runs: from 2 s (4 atoms, 432 k-points, spin-polarised, light settings) to 86 s (8 atoms, 1,080 k-points, spin-polarised) on 4 vCPUs, summing to 8.0 min.", "r²SCAN relaxation, 3 runs (spin-polarised): from 4 s (4 atoms, 800 k-points, 6 steps) to 5 s (8 atoms, 420 k-points, 8 steps) on one H100 GPU, summing to 13 s.", "r²SCAN relaxation, 4 runs (spin-polarised): from 26 s (8 atoms, 450 k-points, 6 steps) to 53 s (4 atoms, 768 k-points, 7 steps) on 4 vCPUs, summing to 3.0 min.", "r²SCAN relaxation, 2 runs (spin-polarised): 23 s (8 atoms, 1,008 k-points, 7 steps) and 32 s (4 atoms, 4,761 k-points, 5 steps) on 16 vCPUs (AMD EPYC).", "r²SCAN single point with band energies (8 atoms, 1,008 k-points, bands at 1,199 k-points, spin-polarised): 5 s on one H100 GPU.", "Together these used 59 vCPU-minutes and 17 s of an H100."]}}